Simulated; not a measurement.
{"formula": "TiV2Al4", "space_group": "I4/mmm", "property": "optical response and colour of a metal", "method": {"name": "r²SCAN", "program": "dft", "known_error": "In our tests on 21 metals, its reflectance near 633 nm missed the measured one by 4 percentage points in the median, but by 19 to 28 in copper, TiN and AuAl₂, and in an earlier test by 38 in VN."}, "notes": ["The spectrum is that of independent particles, without local fields or spin–orbit coupling. The free electrons' damping isn't calculated, but taken as 0.1 eV. The transitions between bands are smeared by 0.1 eV, and their lifetimes, which would smooth peaks and dips, are left out.", "A reflectance is a flat surface's at normal incidence, and the colour is that of its mirror reflection in daylight. They and ε are means over polarisations. The film is free-standing and has that mean ε, and the sunlight is AM1.5G. The sphere is far smaller than the wavelength, and a value for a range is a mean over photon energy.", "The lowest plasmon is taken as the first energy at which ε₁ rises through zero with an ε₂ under 2, or under 5 if that zero is sharp. The strongest peak of energy loss can lie far higher. Over 8 eV ε₁ often grazes zero, so the plasmon can be many eV wide, and another zero could have counted. Its energy hasn't been tested against measurement."], "structure": {"cell": {"a": 6.459, "c": 5.072}, "sites": [["Ti", "2a", 0, 0, 0], ["V", "4d", 0, 0.5, 0.25], ["Al", "8h", 0.3004, 0.3004, 0]], "relaxed_in": "r²SCAN", "starting_structure": "a calculated one from the Alexandria database"}, "values": {"unscreened_plasma_energy_of_free_electrons_eV": 2.07, "polarisation_of_plasmon_and_onset": "none, as they are those of the mean ε", "lowest_plasmon_eV": 17.24, "interband_onset_eV": null, "reflectance_percent": {"450 nm": 42, "550 nm": 49, "633 nm": 53, "650 nm": 52}, "permittivity_at_633_nm": {"ε1": 1.3, "ε2": 20}, "interband_ε2": {"0.5 eV": 72, "0.75 eV": 52, "1 eV": 37, "1.25 eV": 29, "1.5 eV": 24, "2 eV": 20, "3 eV": 12, "5 eV": 12}, "colour_CIELAB": {"L*": 76, "a*": 1, "b*": 8, "C*": 8}, "sunlight_absorbed_by_an_opaque_piece_percent": 46, "daylight_through_a_10_nm_film_percent": 28, "width_of_hyperbolic_range_eV": 0.0, "absorption_of_a_small_sphere_in_water_um2_per_um3": {"400 to 700 nm": 16, "700 to 1350 nm": 5.6}, "mean_interband_ε2_from_800_to_2500_nm": 41}, "ground_state": {"method": "r²SCAN", "program": "dft", "energy_above_hull_meV_per_atom": 71, "magnetic_order": "none"}, "notes_on_the_results": {"notes": ["The free electrons' plasma energy is 2.07 eV (2.0 across c and 2.2 along c). The mean ε₁ first rises through zero at 0.18 eV, but with an ε₂ of 169 that is too damped to count as a plasmon. The lowest zero that is sharp, or has little loss, is the plasmon at 17.24 eV.", "Up to 8 eV, the mean ε₂ of the transitions between bands has a local peak of 18 at 5.9 eV. It is already over 1 at 0.3 eV, the lowest energy that is looked at, so no onset is given. A clear window, in which it stays under 1 just above the plasmon, is looked for only where the plasmon lies under 5 eV.", "At 633 nm, by axis, ε is 3.6 + 19i across c and −3.2 + 23i along c. Depending on the polarisation, it reflects 50% across c and 58% along c, a contrast of 8 points.", "The absorption of a small sphere of it in water has no strong, clear peak between 0.5 and 5 eV, but rises to 33 μm² per μm³ by 5 eV. The sphere's plasmon needs ε₁ near −3.5 and a small ε₂.", "From 1.63 eV to 2.54 eV, ε₁ is negative for one polarisation and positive for another, and that is the widest of several such stretches. But to count as hyperbolic it has to be larger in size than ε₂ in both, and no such range is 0.05 eV wide. Within that stretch it comes nearest at 1.98 eV, where ε is 3.1 + 19i across c and −3.5 + 22i along c."]}, "run_times": {"this_property": ["r²SCAN single point with independent-particle optics (7 atoms, 9×9×9 k-mesh, 74 bands, k·p interpolation between the k-points): 57 s on 4 vCPUs (AMD EPYC)."]}}